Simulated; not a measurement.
{"formula": "La2CoSi", "space_group": "P2_1/m", "property": "relaxed structure and formation energy", "method": {"name": "r²SCAN", "program": "dft", "known_error": "On magnetic metals in our tests, it missed measured formation enthalpies by 0.08 eV per atom and volumes by 2% on average. Its competing phases and elements may have used any of our builds. Put on one zero, their energies agreed within 0.13 meV per atom in nine of ten, but about one magnetic run in fifty ended in another state."}, "notes": ["A learned potential took the relaxation's first steps, and DFT finished it. No distortion of lower symmetry was looked for, except any that an order of spins or orbitals brings, so the crystal may be unstable against one.", "The hull is built from a list of measured and predicted phases of these elements, in the same method. Most of those were relaxed by a learned potential and then loosely by DFT, which in a few left the potential's cell as it was.", "In our tests the cohesive energies of 22 transition metals missed by 0.4 eV per atom on average, and a compound carries its elements' errors in proportion.", "The states at the Fermi level are averaged over about 0.1 eV.", "A label such as La1 counts that element's sites, in the structure's order.", "The formation energy is relative to double hcp La, ferromagnetic fcc Co (lower in r²SCAN than its usual form) and diamond Si.", "r²SCAN puts the magnetic metals Cr, Fe and Co too low in energy beside many of their compounds, so one that has been made can seem unstable, most of all where that element is among its competing phases. In our tests, the formation energies of CoSb, Co₂P, Zr₂Co, HfCo₂, FeGe, FeSi and Cr₃Si lay about 0.1 to 0.2 eV per atom above measured ones, but those of Pt's alloys with Cr or Fe (CrPt₃, FePt, FePt₃ and Fe₃Pt) lay about as far below.", "r²SCAN can give a metal moments that are too large, or that the real one lacks, and can choose the wrong order."], "caution": "Some of these results are doubtful; see the notes after them.", "values": {"formation_energy_eV_per_atom": -0.4, "energy_above_hull_meV_per_atom": 89, "cohesive_energy_eV_per_atom": 4.71, "band_gap_eV": 0.0, "states_at_fermi_level_per_eV_per_atom": 0.81, "unenhanced_sommerfeld_coefficient_mJ_per_K2_per_mol_of_atoms": 1.9, "density_g_per_cm3": 5.99, "volume_Å3_per_atom": 25.28, "magnetic_order": "antiferromagnetic", "kind_of_order_is_decided_in_this_method": true, "net_moment_μB_per_formula_unit": 0.0, "dimensions_of_bonding": 3, "is_polar": false, "nearest_neighbours_Å": {"Co–Si": 2.33, "La–Co": 2.67}, "neighbours": {"La1": "3 Co (1 at 2.67 and 2 at 3.33 Å), 4 Si (1 at 3.13, 2 at 3.14 and 1 at 3.25 Å) and 7 La at 3.78 to 4.08 Å", "La2": "3 Co (1 at 2.67 and 2 at 3.23 Å), 3 Si (1 at 3.05 and 2 at 3.18 Å) and 7 La (2 at 3.77, 3 at 3.79 and 2 at 4.01 Å)", "Co": "2 Si at 2.33 Å (136° apart) and 6 La (2 at 2.67, 2 at 3.23 and 2 at 3.33 Å)", "Si": "2 Co at 2.33 Å (136° apart) and 7 La at 3.05 to 3.25 Å"}, "lowest_mixture_of_other_formulas": [{"formula": "LaCoSi", "space_group": "P4/nmm", "share_of_atoms": 0.536, "formation_energy_eV_per_atom": -0.642, "structure_is_from": "the Materials Project"}, {"formula": "La5CoSi2", "space_group": "Pbam", "share_of_atoms": 0.286, "formation_energy_eV_per_atom": -0.477, "structure_is_by_analogy": true}, {"formula": "La4Co", "space_group": "I4_1/amd", "share_of_atoms": 0.179, "formation_energy_eV_per_atom": -0.05, "structure_is_from": "Alexandria"}], "energy_above_that_mixture_meV_per_atom": 89}, "structure": {"cell": {"a": 6.054, "b": 4.329, "c": 8.206, "beta": 109.89}, "sites": [["La", "2e", 0.2281, 0.25, 0.4181], ["La", "2e", 0.2311, 0.25, 0.9568], ["Co", "2e", 0.4942, 0.25, 0.7531], ["Si", "2e", 0.6578, 0.25, 0.2883]], "relaxed_in": "r²SCAN", "before_relaxation": {"source": "a calculated one from the Alexandria database", "space_group": "P2_1/m", "cell": {"a": 6.018, "b": 4.354, "c": 8.157, "beta": 110.75}, "sites": [["La", "2e", 0.2281, 0.25, 0.4202], ["La", "2e", 0.2287, 0.25, 0.9521], ["Co", "2e", 0.5065, 0.25, 0.7567], ["Si", "2e", 0.6565, 0.25, 0.2885]]}}, "notes_on_the_results": {"notes": ["Another structure of this formula, one from Alexandria in space group R3m, lies 32 meV per atom below the crystal. That structure has a formation energy of −0.432 eV per atom and 28.1 Å³ per atom, and is listed with 4 atoms in its primitive cell. On its own mesh of k-points, that structure's gap is zero in r²SCAN."]}, "run_times": {"relaxation_and_ground_state": ["The learned potential PET-OMat, first guess at the structure, which DFT may not use (8 atoms): 6 s on 4 vCPUs (AMD EPYC).", "r²SCAN single point, 6 runs (8 atoms): from 13 s (168 k-points, light settings) to 80 s (168 k-points, spin-polarised, light settings) on 4 vCPUs (Intel Xeon), summing to 4.4 min.", "r²SCAN single point, 17 runs (spin-polarised): from 14 s (16 atoms, 84 k-points, light settings) to 89 s (8 atoms, 480 k-points) on 16 vCPUs (Intel Xeon), summing to 11 min.", "r²SCAN relaxation, 3 runs (spin-polarised): from 42 s (8 atoms, 210 k-points, 8 steps) to 3.7 min (8 atoms, 480 k-points, 7 steps) on 16 vCPUs (Intel Xeon), summing to 6.3 min.", "r²SCAN single point with band energies (16 atoms, 240 k-points, bands at 186 k-points, spin-polarised): 4.5 min on 16 vCPUs (Intel Xeon).", "Together these used 6.1 vCPU-hours."]}}